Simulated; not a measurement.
{"formula": "Y4GaC2Bi", "space_group": "P-6m2", "property": "orbital make-up of the electronic states", "method": {"name": "r²SCAN, with Löwdin's projections of the states", "program": "our DFT code", "known_error": "In our tests on 61 crystals, our DFT code and VASP agreed within 0.05 eV on a centre and 1 point on a share nine times in ten, but another choice of orbitals often changes a share by 10 to 60% of itself, and typically moves a centre by 0.1 eV, or by 0.3 for an early metal's d and 0.7 for a metal's p."}, "notes": ["Our DFT code projects the states on free atoms' orbitals, made orthogonal by Löwdin's method, and our own script averages over energy, so counts and shares are approximate.", "A shell's centre is the mean energy of the middle 80% of its filled states, over all its element's atoms, and its marks are the means around their 10% and 90% points. Its count includes its share of the bonds, so a formally empty shell has one too.", "Energies are from the Fermi level, and states are counted down to −17 eV. A shell may have gaps between its marks, so its centre is a mean and needn't be a level. Weight in a distant band can pull a mark far out, and the centre too.", "Densities of states are of both spins, and are converged to about 5%, except beside narrow peaks and in dips. Those at the Fermi level are averaged over about 0.1 eV, so beside a steep edge they take in its tail.", "The rest of the states lies in shells that aren't named, such as most elements' outer s, or in no orbital, as between the atoms. Most metals' empty p shells aren't projected on, so their neighbours' counts and shares take in part of that weight.", "The d shell of Y is wide enough to take in part of the neighbours' states, so its weight in the filled states and at the Fermi level can be too high.", "These states are calculated without spin–orbit coupling, which would split Bi 6p."], "structure": {"cell": {"a": 3.646, "c": 15.42}, "sites": [["Y", "2g", 0, 0, 0.3286], ["Y", "2h", "1/3", "2/3", 0.1543], ["Ga", "1a", 0, 0, 0], ["C", "2i", "2/3", "1/3", 0.2475], ["Bi", "1d", "1/3", "2/3", 0.5]], "relaxed_in": "r²SCAN", "starting_structure": "a calculated one from the Open Quantum Materials Database"}, "values": {"filled_shells": {"Y 4d": {"electrons_per_atom": 1.9, "centre_eV": null, "lower_mark_eV": null, "upper_mark_eV": -0.5}, "Ga 4s": {"electrons_per_atom": 1.4, "centre_eV": -5.43, "lower_mark_eV": -6.8, "upper_mark_eV": -3.2}, "Ga 4p": {"electrons_per_atom": 2.2, "centre_eV": -0.99, "lower_mark_eV": null, "upper_mark_eV": -0.3}, "C 2p": {"electrons_per_atom": 3.4, "centre_eV": -1.57, "lower_mark_eV": -2.6, "upper_mark_eV": -1.0}, "Bi 6s": {"electrons_per_atom": 1.7, "centre_eV": -10.99, "lower_mark_eV": -12.1, "upper_mark_eV": -8.3}, "Bi 6p": {"electrons_per_atom": 3.5, "centre_eV": -2.58, "lower_mark_eV": null, "upper_mark_eV": -0.8}}, "states_at_the_fermi_level_per_eV_per_atom": 0.2, "mean_states_per_eV_per_atom_in_ranges_from_the_fermi_level": {"−1.5 to 0 eV": 0.86, "−0.3 to 0 eV": 0.33, "0 to 0.3 eV": 0.25, "0 to 1.5 eV": 0.39}, "shares_at_the_fermi_level_percent": {"Y 4d": 40, "Ga 4p": 26, "Bi 6p": 23, "C 2p": 4, "Ga 4s": 2, "Bi 6s": 1, "the rest": 4}, "states_at_the_fermi_level_per_eV_per_atom_of_its_element": {"Y 4d": 0.16, "Ga 4s": 0.032, "Ga 4p": 0.41, "C 2p": 0.032, "Bi 6s": 0.012, "Bi 6p": 0.36}}, "ground_state": {"method": "r²SCAN", "program": "our DFT code", "energy_above_hull_meV_per_atom": 109, "magnetic_order": "none"}, "notes_on_the_results": {"notes": ["Part of Y 4d lies far down, among the s bands, which pull its lower mark down to −8.0 eV, and can pull its centre too, which comes out at −2.25 eV, so neither is given as a value.", "Part of Ga 4p lies far down, among the s bands, which pull its lower mark down to −4.2 eV, so that isn't given as a value.", "Part of Bi 6p lies far down, among the s bands, which pull its lower mark down to −4.2 eV, so that isn't given as a value.", "Within 1.5 eV of the Fermi level the density of states, per eV and atom and averaged over about 0.1 eV, is highest (1.95) at −1.15 eV. It stays above half of that from −1.58 to −1.02 eV, which reaches beyond those 1.5 eV. Within 1.5 eV of the Fermi level it is lowest (0.20) at the Fermi level."]}, "run_times": {"this_property": ["Our DFT code, r²SCAN single point with density of states (8 atoms, 363 k-points, 2,205-point k-mesh for the density of states): 27 s on 16 vCPUs (Intel Xeon)."]}}